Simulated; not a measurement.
{"material": "amorphous SiO₂/largely crystalline HfO₂ with an oxide layer of 50% Nb and 50% Zr, at 10.9×10¹⁴ cations/cm²", "family": "thinner and thicker dipole layers between amorphous silica and largely crystalline hafnia", "design": {"dopant": "Zr", "codopant": "Nb", "share": 50, "cations": 12}, "added_cations_1e14_per_cm2": {"Nb": 5.44, "Zr": 5.44}, "method": "Learned potentials made this structure. NEP89 quenched the two films, and PET-MAD relaxed them, and then, with every mass set to 25 u, melted the middle of the stack at 5000 K, held it at 3200 K for 4.5 ps, cooled it to 1400 K in 9 ps and then to 100 K, and relaxed it. r²SCAN at 500 eV (PAW, Γ point, dipole correction) then relaxed it for up to 12 steps, towards 0.12 eV/Å. Atoms tagged 0 stayed where the potentials put them, and those tagged 2 moved as one body. The undoped stacks' and crystalline oxides' values were calculated beforehand in the DFT code, with the same PAW files. A threshold shift is the vacuum step of a blank, which is the same stack with a layer of HfO₂, less this stack's. The blank's layer has as many cations as this one. What HSE06 adds to the blank is taken from a blank with eight. No cell was tested for whether bonds still join the silica to the hafnia.", "check_against_measurements": "At this dose the method failed its check. With La, Al and Y, mean shifts from the blank were 0.37 V off, where predicting no shift gives 0.29, though the three came out in the measured order. From the stack with no layer, which wasn't the check's zero, they were 0.20 V off. The measured values were interpolated or scaled from other doses, and the other elements and quantities are unchecked at this one. No measured shift was compared for Nb. No measured shift was compared for Zr.", "limits": "There is no silicon channel, gate metal or fixed charge, and the layer was put at the interface by hand. The potentials have no explicit long-range electrostatics. PET-MAD's energies favour large dipoles more than r²SCAN's do, so it probably exaggerates differences between layers. The slab's free faces can set its gap. The melt's height is fixed by an assumed volume for each oxide, which the added thickness mostly repeats.", "note": "This is one small glass. Its step scatters from glass to glass by 0.6 to 1.2 V, depending on the layer, so only the mean of many is a prediction. A state's shares are as the DFT code divides it among the atoms, and another division would give other shares.", "zero_of_the_shifts": "The blank only adds HfO₂ to HfO₂, which should shift nothing, yet its vacuum step lies 0.41 ± 0.05 V from that of the stack with no layer, for an unknown cause. So the zero of these shifts is unsure by about that much, and those from the blank were mostly more negative than the measured ones. This layer's mean shift is negative from the blank and positive from the stack with no layer, so the calculation doesn't show which way it moves a threshold.", "threshold_shift_of_all_cells_V": {"mean": -0.252, "standard_error": 0.07, "cells": 127, "mean_from_the_stack_with_no_layer": 0.148}, "r2SCAN": {"vacuum_step_hafnia_less_silica_eV": -1.382, "slab_gap_eV": 3.613, "highest_filled_state_shares": {"Si": 0.0, "O": 0.96, "Hf": 0.04, "Zr": 0.0, "Nb": 0.0}, "lowest_empty_state_shares": {"Si": 0.0, "O": 0.31, "Hf": 0.05, "Zr": 0.08, "Nb": 0.55}, "threshold_shift_V": -0.764, "largest_force_left_eV_per_angstrom": 0.153, "dopants": {"Nb": {"effective_coordination_number": 4.52, "oxygen_bond_angstrom": 1.913, "share_of_its_oxygens_on_Si": 0.1, "share_of_its_oxygens_on_Hf": 0.66}, "Zr": {"effective_coordination_number": 4.67, "oxygen_bond_angstrom": 2.03, "share_of_its_oxygens_on_Si": 0.42, "share_of_its_oxygens_on_Hf": 0.23}}, "Si_O_Si_bridges": 42, "oxygens_on_one_Si": 12, "O_O_bonds": 0}, "structure_from_the_learned_potentials": {"cell_angstrom": [10.5, 10.5, 31.0], "elements": "Si O O Si O O Si O O O O O O O O O O O Si Si O Si O O O O Si Si O O Si O O Si Si O Si O Si Si O O O O Si Si O O O O O O O Si Si O O O Si Si Si O O Si O O O Si O O O Si O Hf Hf O Hf O O O Hf O O Hf O O O O O O Hf Hf Hf O O O O Hf O Hf Hf O O Hf Hf O O Hf O Hf Hf O Hf O Hf O Hf O O O O O Hf O O Hf O O O Hf O O O O O O O O O O O Hf O Hf Zr O O Zr O O O Nb Nb O O O O O O O O O O O Zr Zr Nb Zr O O Zr O Nb O O O O Nb Nb O O O O", "tags": "110110010111001001101111011001000100010100000111100100100011011010001010111222122112212221121211222211121221122221121111221122121121211221221112111111111111111111111111111111111111111", "positions_angstrom": [[3.081, 8.08, 10.335], [3.796, 6.729, 9.784], [6.627, 9.704, 5.453], [8.658, 1.133, 10.764], [8.052, 7.517, 12.729], [6.718, 4.893, 7.647], [4.509, 2.993, 8.36], [5.894, 2.883, 9.151], [7.6, 8.615, 7.745], [5.058, 7.402, 22.035], [4.228, 1.019, 13.327], [8.186, 10.38, 9.818], [5.556, 5.339, 5.31], [1.045, 4.351, 5.971], [3.813, 9.475, 9.791], [8.348, 3.036, 8.31], [1.243, 9.675, 5.584], [7.443, 4.461, 10.367], [1.635, 4.216, 12.333], [0.204, 8.68, 6.361], [0.674, 9.72, 10.546], [6.621, 7.788, 11.936], [9.864, 1.872, 14.552], [1.588, 7.631, 9.824], [4.457, 6.346, 7.43], [9.678, 0.645, 11.961], [2.709, 1.465, 13.442], [7.862, 9.688, 6.53], [9.864, 2.401, 6.274], [0.982, 4.082, 10.831], [4.021, 10.445, 8.47], [7.293, 3.114, 5.862], [2.915, 6.08, 5.337], [0.634, 2.804, 9.886], [3.371, 5.82, 8.492], [4.822, 3.277, 6.781], [7.117, 3.914, 8.891], [1.633, 0.381, 12.853], [1.555, 5.878, 6.226], [7.119, 3.511, 11.693], [3.652, 4.265, 8.91], [3.831, 10.454, 5.35], [1.917, 5.953, 7.808], [3.85, 1.557, 8.559], [6.113, 4.17, 6.308], [0.746, 0.482, 11.502], [6.847, 8.117, 10.348], [8.177, 3.936, 12.823], [5.659, 6.518, 12.144], [1.891, 1.73, 6.202], [5.171, 9.845, 7.488], [9.635, 2.234, 10.071], [8.015, 0.734, 7.019], [0.844, 2.901, 6.707], [8.247, 7.286, 14.316], [9.223, 9.119, 5.852], [2.683, 10.059, 7.634], [0.941, 3.118, 8.321], [0.319, 8.546, 9.518], [7.951, 8.794, 9.38], [2.395, 0.167, 6.148], [1.482, 1.584, 10.55], [8.963, 8.586, 15.064], [8.362, 2.306, 6.84], [5.974, 9.097, 12.629], [4.749, 7.971, 5.431], [0.517, 7.113, 5.969], [4.431, 6.442, 5.816], [9.326, 7.992, 9.769], [0.293, 8.938, 7.968], [7.37, 1.923, 11.324], [5.069, 9.499, 5.889], [0.266, 0.532, 16.715], [6.15, 2.035, 21.534], [6.579, 2.025, 17.862], [3.709, 9.144, 23.87], [4.826, 7.395, 24.159], [6.191, 0.392, 25.632], [4.948, 0.417, 22.036], [3.707, 5.649, 23.871], [4.824, 0.394, 24.157], [6.067, 4.118, 17.674], [5.744, 0.229, 18.165], [7.49, 9.138, 25.26], [3.709, 2.146, 23.869], [2.654, 6.549, 21.754], [8.959, 5.641, 23.871], [6.235, 2.138, 23.673], [8.634, 0.388, 25.682], [2.742, 5.411, 12.357], [5.466, 8.827, 17.533], [2.241, 9.142, 25.264], [0.91, 5.62, 21.593], [3.385, 3.896, 25.683], [3.189, 3.974, 17.598], [5.079, 3.933, 22.032], [8.634, 3.887, 25.681], [4.823, 3.897, 24.157], [8.638, 7.39, 25.688], [7.486, 2.137, 25.258], [3.941, 0.44, 19.343], [10.369, 5.361, 19.767], [2.851, 6.317, 19.039], [2.238, 2.144, 25.259], [4.585, 5.336, 18.273], [0.942, 3.895, 25.633], [8.96, 9.138, 23.87], [0.441, 9.211, 21.049], [5.326, 1.952, 16.166], [10.078, 7.39, 24.162], [10.074, 3.889, 24.158], [0.989, 9.133, 23.68], [7.489, 5.639, 25.26], [0.075, 0.428, 22.023], [6.287, 9.298, 21.551], [3.39, 7.397, 25.69], [1.191, 2.16, 21.51], [1.947, 4.018, 20.585], [10.449, 7.393, 21.989], [0.867, 8.51, 16.863], [6.237, 9.136, 23.676], [6.197, 7.39, 25.633], [8.967, 3.882, 20.327], [8.107, 3.836, 15.948], [6.192, 3.893, 25.631], [2.238, 5.645, 25.263], [8.856, 6.548, 17.445], [0.985, 2.138, 23.675], [0.936, 5.674, 16.988], [1.407, 4.496, 18.629], [6.236, 5.64, 23.675], [4.908, 9.03, 20.016], [0.986, 5.638, 23.677], [0.045, 0.022, 19.315], [7.512, 3.669, 21.637], [3.384, 0.396, 25.682], [8.958, 2.137, 23.867], [7.528, 7.708, 21.106], [0.947, 7.389, 25.638], [0.943, 0.394, 25.632], [7.348, 0.435, 21.197], [6.304, 5.472, 21.571], [5.092, 5.955, 20.055], [10.074, 0.389, 24.158], [7.351, 5.516, 16.535], [2.304, 8.862, 20.51], [5.328, 2.099, 19.644], [9.044, 0.288, 15.336], [7.276, 8.472, 18.454], [5.484, 6.722, 17.279], [10.307, 2.355, 20.121], [3.689, 2.744, 16.133], [8.357, 7.327, 19.378], [2.595, 1.189, 20.599], [7.418, 0.699, 14.348], [9.246, 6.054, 14.847], [4.077, 4.04, 14.906], [5.629, 3.72, 12.252], [3.981, 6.789, 14.403], [3.0, 8.245, 11.955], [7.706, 5.481, 19.864], [8.215, 2.604, 18.938], [9.929, 8.167, 19.607], [10.267, 3.953, 22.068], [4.57, 5.171, 13.096], [2.132, 10.199, 16.606], [9.929, 1.405, 18.315], [9.367, 3.758, 14.327], [3.049, 1.262, 17.664], [1.071, 7.192, 14.504], [5.69, 10.39, 14.054], [6.876, 6.692, 14.972], [2.669, 7.837, 13.804], [0.447, 2.982, 17.81], [8.282, 0.923, 17.14], [2.468, 1.598, 15.106], [2.52, 2.89, 12.723], [0.047, 7.033, 16.195], [3.599, 7.435, 20.508], [0.549, 4.414, 13.476], [3.482, 9.291, 17.893], [2.816, 9.364, 14.874], [5.583, 9.329, 15.697]]}, "structure_after_r2SCAN": {"cell_angstrom": [10.5, 10.5, 31.0], "elements": "Si O O Si O O Si O O O O O O O O O O O Si Si O Si O O O O Si Si O O Si O O Si Si O Si O Si Si O O O O Si Si O O O O O O O Si Si O O O Si Si Si O O Si O O O Si O O O Si O Hf Hf O Hf O O O Hf O O Hf O O O O O O Hf Hf Hf O O O O Hf O Hf Hf O O Hf Hf O O Hf O Hf Hf O Hf O Hf O Hf O O O O O Hf O O Hf O O O Hf O O O O O O O O O O O Hf O Hf Zr O O Zr O O O Nb Nb O O O O O O O O O O O Zr Zr Nb Zr O O Zr O Nb O O O O Nb Nb O O O O", "tags": "110110010111001001101111011001000100010100000111100100100011011010001010111222122112212221121211222211121221122221121111221122121121211221221112111111111111111111111111111111111111111", "positions_angstrom": [[3.12, 8.095, 10.3], [3.821, 6.745, 9.762], [6.627, 9.704, 5.453], [8.688, 1.117, 10.797], [8.202, 7.774, 12.595], [6.718, 4.893, 7.647], [4.509, 2.993, 8.36], [5.892, 2.89, 9.159], [7.6, 8.615, 7.745], [5.397, 8.082, 21.726], [4.266, 1.178, 13.083], [8.192, 10.359, 9.877], [5.556, 5.339, 5.31], [1.045, 4.351, 5.971], [3.833, 9.494, 9.783], [8.348, 3.036, 8.31], [1.243, 9.675, 5.584], [7.471, 4.477, 10.352], [1.636, 4.312, 12.213], [0.204, 8.68, 6.361], [0.635, 9.739, 10.548], [6.704, 7.898, 11.897], [10.091, 2.286, 14.376], [1.61, 7.664, 9.842], [4.457, 6.346, 7.43], [9.718, 0.673, 12.019], [2.749, 1.545, 13.378], [7.862, 9.688, 6.53], [9.864, 2.401, 6.274], [0.888, 4.082, 10.776], [4.021, 10.445, 8.47], [7.293, 3.114, 5.862], [2.915, 6.08, 5.337], [0.637, 2.769, 9.868], [3.371, 5.82, 8.492], [4.822, 3.277, 6.781], [7.117, 3.914, 8.891], [1.696, 0.368, 12.863], [1.555, 5.878, 6.226], [7.19, 3.574, 11.71], [3.652, 4.265, 8.91], [3.831, 10.454, 5.35], [1.917, 5.953, 7.808], [3.85, 1.557, 8.559], [6.113, 4.17, 6.308], [0.78, 0.486, 11.516], [6.832, 8.125, 10.289], [8.249, 4.082, 12.806], [5.812, 6.601, 12.168], [1.891, 1.73, 6.202], [5.171, 9.845, 7.488], [9.664, 2.129, 10.006], [8.015, 0.734, 7.019], [0.844, 2.901, 6.707], [8.462, 7.672, 14.184], [9.223, 9.119, 5.852], [2.683, 10.059, 7.634], [0.941, 3.118, 8.321], [0.323, 8.551, 9.521], [7.967, 8.79, 9.367], [2.395, 0.167, 6.148], [1.516, 1.58, 10.553], [9.227, 8.973, 14.852], [8.362, 2.306, 6.84], [6.046, 9.235, 12.538], [4.749, 7.971, 5.431], [0.517, 7.113, 5.969], [4.431, 6.442, 5.816], [9.334, 7.975, 9.75], [0.293, 8.938, 7.968], [7.438, 1.972, 11.358], [5.069, 9.499, 5.889], [0.433, 0.808, 16.482], [6.493, 2.698, 21.211], [6.887, 2.663, 17.57], [4.044, 9.838, 23.54], [5.161, 8.09, 23.828], [6.526, 1.087, 25.301], [5.287, 1.047, 21.669], [4.042, 6.343, 23.54], [5.159, 1.089, 23.826], [6.286, 4.74, 17.573], [6.014, 0.869, 17.903], [7.825, 9.832, 24.929], [4.044, 2.841, 23.538], [2.884, 7.477, 21.471], [9.294, 6.336, 23.54], [6.57, 2.833, 23.342], [8.969, 1.083, 25.351], [2.87, 5.344, 12.033], [5.834, 9.428, 17.369], [2.576, 9.837, 24.933], [1.248, 6.343, 21.25], [3.72, 4.59, 25.352], [3.4, 4.471, 17.5], [5.412, 4.603, 21.722], [8.969, 4.581, 25.35], [5.159, 4.591, 23.826], [8.974, 8.084, 25.357], [7.821, 2.832, 24.927], [4.261, 0.994, 19.223], [10.658, 6.039, 19.457], [3.156, 7.115, 18.78], [2.573, 2.839, 24.928], [4.75, 5.954, 18.067], [1.277, 4.589, 25.302], [9.296, 9.832, 23.539], [0.88, 9.941, 20.799], [5.427, 2.622, 16.048], [10.413, 8.084, 23.832], [10.409, 4.584, 23.827], [1.324, 9.828, 23.349], [7.824, 6.333, 24.929], [0.397, 1.179, 21.679], [6.704, 9.946, 21.261], [3.725, 8.091, 25.359], [1.528, 2.896, 21.2], [2.324, 4.792, 20.354], [10.762, 8.106, 21.681], [1.171, 8.845, 16.742], [6.572, 9.83, 23.345], [6.532, 8.084, 25.302], [9.255, 4.541, 20.023], [8.228, 4.25, 15.938], [6.527, 4.587, 25.3], [2.573, 6.339, 24.932], [9.143, 7.116, 17.28], [1.32, 2.833, 23.344], [1.166, 6.05, 16.796], [1.546, 4.802, 18.392], [6.572, 6.334, 23.344], [5.361, 9.641, 19.719], [1.322, 6.333, 23.346], [0.458, 0.794, 19.11], [7.843, 4.32, 21.352], [3.72, 1.09, 25.351], [9.293, 2.832, 23.536], [7.895, 8.285, 20.883], [1.282, 8.084, 25.307], [1.278, 1.089, 25.302], [7.727, 1.096, 20.942], [6.63, 6.148, 21.258], [5.34, 6.58, 19.811], [10.41, 1.083, 23.827], [7.57, 6.046, 16.473], [2.79, 9.81, 20.214], [5.656, 2.72, 19.379], [9.229, 0.686, 15.071], [7.689, 9.124, 18.269], [5.793, 7.308, 17.156], [10.909, 3.308, 19.521], [3.693, 3.102, 16.082], [8.788, 7.983, 19.169], [3.0, 2.022, 20.396], [7.588, 1.096, 14.095], [9.409, 6.42, 14.753], [3.811, 4.255, 14.673], [5.702, 3.758, 12.285], [4.051, 6.881, 14.313], [3.126, 8.301, 11.908], [8.021, 6.115, 19.566], [8.57, 3.134, 18.728], [10.323, 8.914, 19.36], [10.577, 4.626, 21.722], [4.586, 5.263, 12.964], [2.383, 10.533, 16.506], [10.245, 1.976, 17.928], [9.502, 4.143, 14.271], [3.192, 1.691, 17.571], [1.22, 7.595, 14.307], [5.879, 10.726, 13.778], [7.086, 7.186, 14.906], [2.9, 8.135, 13.775], [0.766, 3.397, 17.131], [8.537, 1.494, 16.847], [2.658, 1.712, 15.038], [2.31, 2.918, 12.706], [0.284, 7.432, 16.038], [3.945, 8.165, 20.187], [0.625, 4.817, 13.334], [3.85, 9.762, 17.721], [3.195, 9.618, 14.854], [5.925, 9.846, 15.507]]}, "run_times": ["melt and quench of 2 cells with the learned potential PET-MAD, 64 runs (183 atoms): 2,606 to 5,944 s each on 4 vCPUs (AMD EPYC, Intel Xeon).", "r²SCAN relaxation, 127 runs (183 atoms): 111 to 763 s each on 16 vCPUs (AMD EPYC, Intel Xeon).", "HSE06 single point, 4 runs (183 atoms): 611 to 882 s each on 16 vCPUs (AMD EPYC, Intel Xeon)."]}